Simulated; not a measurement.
{"material": "amorphous Sb₂₀Te₈₀", "nominal_atomic_percent": {"Sb": 20.0, "Te": 80.0}, "how_its_cells_were_made": "A learned potential (a NEP) cooled 6 melts of about 100 atoms (starting temperature 1200 K) at 0.7 to 2.1 K/ps, under 0.3 GPa, and another, PET-MAD, annealed them. VASP, in r²SCAN+rVV10 without spin, then relaxed each glass's atoms and volume at 0 K. The melts were cooled under a load, which was chosen to bring six trial glasses near their measured densities. So fast a quench leaves more disorder than a real glass has, and the composition may really crystallise or unmix.", "remarks": ["Some of these results are doubtful; see the notes after them."], "cell": "Number 5 of 5. One cell's values scatter about the glass's.", "atoms_in_the_cell": {"Sb": 20, "Te": 80}, "structure": {"method": "A learned potential's quench, last relaxed in r²SCAN+rVV10 by our DFT code.", "cubic_cell_side_angstrom": 15.329, "positions_angstrom": {"Sb": [[4.79, 1.14, 0.88], [7.52, 1.19, 7.98], [11.04, 6.1, 2.26], [5.91, 11.64, 14.57], [4.54, 2.1, 10.54], [5.98, 5.49, 7.88], [12.03, 7.55, 11.45], [7.33, 9.37, 11.55], [9.94, 10.03, 14.87], [13.21, 3.51, 4.73], [0.92, 0.4, 8.35], [2.52, 14.35, 12.77], [8.97, 3.5, 4.6], [14.3, 1.08, 12.24], [11.97, 10.45, 8.72], [12.76, 13.53, 6.14], [7.3, 7.83, 4.93], [15.22, 10.06, 5.8], [5.04, 9.39, 8.15], [0.04, 6.57, 2.03]], "Te": [[8.63, 6.64, 11.22], [2.03, 3.4, 4.29], [7.25, 0.48, 2.16], [7.72, 7.79, 8.18], [3.8, 6.25, 1.63], [2.59, 5.98, 13.99], [15.01, 5.92, 7.87], [12.35, 13.68, 9.72], [1.43, 2.74, 9.99], [4.55, 8.59, 11.15], [14.53, 8.67, 12.41], [10.92, 12.9, 2.37], [0.59, 1.23, 1.16], [9.46, 9.94, 2.39], [1.94, 12.9, 3.96], [13.25, 8.35, 2.6], [5.64, 13.54, 7.82], [10.11, 2.66, 12.04], [9.06, 5.9, 13.81], [13.54, 14.7, 14.34], [5.51, 3.04, 14.25], [3.74, 13.32, 1.88], [2.33, 5.78, 11.11], [12.53, 3.62, 13.39], [3.8, 14.56, 9.66], [12.37, 10.63, 5.74], [8.71, 3.78, 7.62], [8.92, 11.0, 8.14], [6.35, 12.32, 11.31], [4.94, 9.62, 5.05], [12.54, 11.26, 0.03], [0.12, 12.9, 6.75], [6.04, 11.78, 2.11], [0.04, 1.49, 4.1], [1.97, 9.09, 2.27], [8.85, 13.16, 11.94], [0.93, 12.66, 14.43], [2.16, 3.78, 1.42], [12.34, 7.7, 8.52], [2.97, 10.84, 11.61], [4.91, 2.44, 7.75], [12.34, 12.53, 12.79], [0.01, 14.2, 10.57], [2.57, 8.04, 4.98], [13.38, 13.83, 3.34], [11.25, 4.22, 9.22], [13.66, 1.24, 7.35], [3.46, 7.1, 7.83], [13.48, 4.87, 11.02], [6.12, 5.21, 0.5], [7.4, 1.33, 10.79], [11.77, 1.45, 9.53], [4.65, 14.27, 5.31], [5.14, 14.86, 13.88], [9.62, 13.67, 8.78], [5.94, 1.27, 4.45], [9.41, 13.82, 4.72], [0.79, 9.19, 8.66], [5.03, 5.15, 11.11], [1.68, 3.96, 7.45], [6.89, 8.94, 14.3], [13.32, 4.29, 1.96], [14.49, 10.73, 10.45], [15.17, 6.24, 14.44], [5.94, 5.41, 4.92], [0.03, 11.12, 2.82], [9.51, 0.74, 14.0], [9.32, 3.79, 1.44], [1.49, 1.57, 13.65], [10.7, 5.66, 5.12], [7.92, 11.68, 5.55], [2.67, 11.25, 8.38], [14.49, 7.07, 5.18], [10.59, 10.24, 11.59], [11.39, 7.26, 14.53], [11.16, 1.83, 0.62], [11.11, 1.6, 4.57], [8.61, 12.77, 14.8], [2.81, 10.52, 14.48], [7.94, 7.53, 2.16]]}}, "density": {"method": "The volume that VASP's r²SCAN+rVV10 gave after the learned potential's quench.", "known_error": "It was about 4% under the measured density in 32 chalcogenide glasses and films.", "g_per_cm3": 5.83}, "thermal_conductivity": {"method": "Calculated by the harmonic theory of Allen and Feldman, in r²SCAN+rVV10 without spin, by our plane-wave PAW DFT code. That relaxed the cell's atoms again at its volume, to 0.003 eV/Å, and found its force constants by perturbation theory, at 300 eV and Γ. They were interpolated to 4×4×4 wavevectors. The long-ranged forces of the Born charges are left out in this cell, where the filled and empty levels at that k-point, which may be a defect's, lie within 0.5 eV, and the levels there are smeared by 0.05 eV. A mode's diffusivity sums its couplings to the others by the heat flux, and we gave that sum's delta function a Gaussian's standard deviation of 0.25 meV, which is four spacings of the lower half of the modes. The modes have Bose–Einstein statistics, and the structure is frozen at every temperature. Anharmonicity, the long free paths of sound waves, any electrons' heat and a film's interfaces are left out.", "known_error": "It usually reads low, and it failed its check on changes. For about 35 chalcogenide glasses and films at room temperature, it gave a median of about 0.75 of the measured value, and 0.6 to 1.15 for eight in ten. Most bulk selenides read about 0.7, as did Ge₂Sb₂Te₅, the best-measured film, while one laboratory's films and two Te-rich glasses mostly read high. It followed the changes among bulk Ge–Ga–Se glasses, but among like tellurides it did worse than assuming none. Other temperatures are unchecked, and many such glasses soften or crystallise below 600 K.", "cautions": ["Some of these results are doubtful; see the notes after them."], "at_300_k_w_per_m_k": 0.175, "along_x_y_and_z_at_300_k_w_per_m_k": [0.156, 0.182, 0.186], "by_temperature_w_per_m_k": {"100 K": 0.165, "150 K": 0.171, "200 K": 0.173, "250 K": 0.174, "300 K": 0.175, "400 K": 0.175, "500 K": 0.175, "600 K": 0.176}, "notes_on_the_results": {"cautions": ["In this cell, some interpolated modes away from Γ are imaginary, and are left out.", "In this cell, halving or doubling the Gaussian changes the value at 300 K by 16%.", "In this cell, halving or doubling the Gaussian changes the value at 100 K by 17%."]}}, "notes_on_the_results": {"remarks": ["3 of the 6 melts showed Bragg peaks at first, and ended amorphous only when cooled again, faster.", "1 of the 6 melts ended with crystallites or stacked layers, and is left out."]}, "run_times": ["r²SCAN+rVV10 relaxation, perturbation theory and Allen–Feldman sums in our DFT code (100 atoms): 3,722 s on 16 vCPUs (AMD EPYC)."]}